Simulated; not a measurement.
{"formula": "C4H4Li2O6", "space_group": "C222_1", "property": "lattice thermal conductivity", "of": {"temperature_K": 600}, "method": {"name": "the phonons' Boltzmann equation with three-phonon, four-phonon and isotope scattering, and wave-like tunnelling between branches, on forces from r²SCAN+rVV10", "program": "The DFT code, phono3py 4.13 and FourPhonon 1.3, with our own scripts for the force constants", "known_error": "In our tests near 300 K, some in PBEsol, crystals that were too anharmonic for this method or had imaginary modes came out at 0.3 to 4 times the measured value."}, "notes": ["An element's sites are numbered in the order in which the structure lists them.", "Wavevectors q are in the reciprocal axes of the conventional cell.", "The remaining notes are on the crystal's structure and ground state.", "Another structure of this formula may hold other molecules, as an isomer does, and then isn't a form of the same compound.", "The gap in r²SCAN+rVV10 is typically 20 to 30% too narrow, by our tests."], "caution": "Some of these results are doubtful; see the notes after them.", "values": {"conductivity_W_per_m_K": null}, "structure": {"cell": {"a": 5.544, "b": 9.076, "c": 11.794}, "sites": [["Li", "8c", 0.0937, 0.2062, 0.0679], ["H", "8c", 0.0799, 0.4174, 0.8399], ["H", "8c", 0.1355, 0.077, 0.6475], ["C", "8c", 0.027, 0.4709, 0.1852], ["C", "8c", 0.2056, 0.4296, 0.3763], ["O", "8c", 0.119, 0.0163, 0.1345], ["O", "8c", 0.2097, 0.3113, 0.4321], ["O", "8c", 0.21, 0.369, 0.1556]], "relaxed_in": "r²SCAN+rVV10", "starting_structure": "a measured one from the Crystallography Open Database"}, "ground_state": {"method": "r²SCAN+rVV10", "program": "dft", "energy_above_hull_meV_per_atom": 134, "magnetic_order": "none"}, "notes_on_the_results": {"notes": ["The conductivity isn't settled, since the calculation gives its phonons a mean width of 9.5% of their frequencies, which is too wide for the method, whose limit is 8%. That width may be the method's error, since the crystal has stiff bonds, with phonons up to 3264 cm⁻¹, and where such bonds swing, as in a molecular ion, this method can overstate four-phonon scattering. Without four-phonon scattering, whose calculated rates are unsure once they are so high, the mean width would be 3.3%. The fitted force constants give no imaginary phonon.", "The solution itself came to 1.73 W/(m K), as a mean over directions. That and the figures below may be far off, and count as no values. In our tests, crystals that were too anharmonic mostly came out at 0.4 to 0.9 times their measured conductivities, but CuI at 4 times. The force constants were fitted to the forces in 70 randomly displaced supercells, with Born charges found by perturbation theory with r²SCAN.", "By direction, the solution came to 2.08 W/(m K) along a, 2.04 along b and 1.07 along c.", "The heat capacity is 3.13 MJ/(m³ K). In displacements as large as classical thermal motion's, the cubic forces are 19% of the harmonic ones. The strongest bonds set that figure, which says little of a loosely held atom. Over all the modes, most of which carry little heat, the phonons' widths are on average 9.5% of their frequencies, and would be 3.3% without four-phonon scattering. Four-phonon collisions make 46% of the scattering of those that carry the heat.", "Half of the heat is carried by phonons below 59 cm⁻¹, and nine tenths below 243, in a spectrum that reaches 3264 and whose widest gap runs from 1672 to 3013. Half is carried by free paths of over 4.2 nm, in modes that hold 0.86% of the heat capacity. Half is carried by phonons that are faster than 2.4 km/s, and half by those that live longer than 1.6 ps. These medians follow whichever modes still carry the heat, so more scattering can raise them.", "By frequency, in steps of 50 cm⁻¹ from zero, the shares of the heat are 41, 33, 9, 5, 3, 2, 2 and 2%, with 4% above 400. By branch, counted from the lowest at each wavevector, the first 6 carry 19, 27, 9, 12, 5 and 3%, and the other 90 together 25%.", "These are the 8 modes with the largest shares of the heat on this mesh of 210 wavevectors, each with its number of equivalent wavevectors, its frequency, speed and lifetime, and their joint share: branch 3 at q = (0, 1/5, 0), ×2, 39 cm⁻¹, 5.2 km/s, 6.0 ps, 4.1%; branch 2 at q = (0, 1/5, 0), ×2, 19 cm⁻¹, 2.5 km/s, 25 ps, 4.1%; branch 2 at q = (1/7, 0, 0), ×2, 30 cm⁻¹, 3.0 km/s, 13 ps, 3.6%; branch 2 at q = (1/7, 1/5, 1/3), ×8, 42 cm⁻¹, 2.6 km/s, 5.2 ps, 3.5%; branch 2 at q = (1/7, 0, 1/3), ×4, 36 cm⁻¹, 2.8 km/s, 6.0 ps, 2.8%; branch 4 at q = (1/7, 0, 0), ×2, 58 cm⁻¹, 6.3 km/s, 2.2 ps, 2.8%; branch 2 at q = (0, 1/5, 1/3), ×4, 34 cm⁻¹, 2.7 km/s, 5.5 ps, 2.3%; branch 1 at q = (0, 1/5, 0), ×2, 17 cm⁻¹, 2.4 km/s, 15 ps, 2.2%. The modes nearest Γ also stand for the longer waves that the mesh misses, so their shares, and those of the lowest frequencies, depend on the mesh. The four-phonon rates are sampled at random, so the lifetime and share of a mode that is scattered mostly that way can be far off.", "It would be 56% higher without four-phonon scattering, the same with one isotope of each element, and the same by relaxation times, which treat every collision as resisting the flow. Tunnelling between modes gives 55% of it, or 0.94 W/(m K), which is left out of the shares of the heat above. Our own correction for the longest sound waves, which phono3py's mesh samples poorly, gives 7% of the conductivity. In grains of 100 nm, whose walls scatter every phonon, it is 1.65 W/(m K), or 95% as much. That includes 0.94 W/(m K) of tunnelling, which was calculated again with the walls' scattering added to the modes' widths. Of the heat in those grains, tunnelling aside, half is carried below 66 cm⁻¹ and nine tenths below 294, and the lowest three branches carry 52%. With tunnelling, the conductivity within such a grain is 1.99 W/(m K) along a, 1.92 along b and 1.04 along c. Tunnelling isn't calculated again for the mean values without four-phonon scattering and with one isotope of each element, but is held at 0.94 W/(m K).", "By the fitted force constants, the lowest optical mode at Γ is 37 cm⁻¹, moving the atoms mostly along b, with 68% of its kinetic energy on O (24% on O2 and 23% on O1) and 21% on C (14% on C2); and the lowest mode of the waves that double the cell, at q = (0, 0, 1/2), is 29 cm⁻¹, moving the atoms mostly along b, with 62% of its kinetic energy on O (22% on O1 and 21% on O2) and 27% on C (15% on C2 and 12% on C1). Under 40 cm⁻¹ the fit can be off by tens of cm⁻¹, and can hide a weak instability. A mode can be low because its atoms are heavy, so these shares needn't show which atom is held most loosely.", "At 600 K its phonons are strongly damped. Heat then also shifts their frequencies, which is left out, and can change the value by a third or more. The widths and the four-phonon share may be too high, and the conductivity too low, since the crystal has stiff bonds, with phonons up to 3264 cm⁻¹, and where such bonds swing, as in a molecular ion, this method can overstate four-phonon scattering. Hydrogen's zero-point motion is large, and its effect on the force constants is left out. In our test, r²SCAN gave LiH 1.5 times its measured conductivity, and NaH 3 times a pressed pellet's.", "In its harmonic spectrum, by frozen waves, a mode at Γ or on the zone's boundary is too soft, beside the calculation's noise, to be sure of its frequency or that it's real.", "The remaining notes are on the crystal's structure and ground state.", "Another structure of this formula, a measured one (COD 4508049) in space group P2_1/c, lies 10 meV per atom below the crystal."]}, "run_times": {"this_property": ["Drawing of randomly displaced supercells: 4 s on 4 vCPUs (AMD EPYC).", "r²SCAN+rVV10 single point, 74 runs: from 6 s (96 atoms, 4 k-points) to 18 s (160 atoms, 2×2×2 k-mesh) on 16 vCPUs (AMD EPYC), summing to 12 min.", "r²SCAN DFPT permittivity and Born charges with their ground state (32 atoms, 30 k-points, further k-points of its own for the field's response): 12 s on 16 vCPUs (AMD EPYC).", "phono3py and FourPhonon, phonon Boltzmann transport with three-phonon scattering and randomly sampled four-phonon processes, after a fit of force constants to given forces (32 atoms, 210 three-phonon q-points): 10 min on 16 vCPUs (AMD EPYC).", "Together these used 5.9 vCPU-hours."]}}